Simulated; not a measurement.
{"material": "amorphous Si₂Ta₂O₉ on SiGe₃", "family": "amorphous insulators on silicon, germanium and other cubic channels", "design": {"channel": "SiGe3", "host": "Ta", "guest": "Si", "share": 0.5, "nitrogen": 0}, "what": "one cell of amorphous Si₂Ta₂O₉", "formula": "Ta16O72Si16", "method": "Quenched from the melt with the learned potential PET-MAD, which also gave the vibrations, and relaxed with its cell in r²SCAN (our DFT code). The gap with vibrations is from one snapshot, so its difference from the gap at rest is noisy. A gap is at Γ. It passes over one filled level for every 20 anions, and up to as many empty ones that are spread over fewer than ten atoms. The optical permittivity is from r²SCAN in VASP.", "check_against_measurements": {"summary": "This method failed its check, against internal photoemission from one group on 12 channels and photoemission from seven groups on silicon. Between channels, a change in the insulator's conduction edge over the channel's valence edge was 0.68 eV off (root mean square), where 0.5 was allowed and predicting no change gives 0.70. A change of insulator was 0.69 eV off for electrons, against 0.64, and 0.87 for holes, against 0.92. Without silica, both were about twice as far off as predicting no change. Against internal photoemission, the conduction edges of insulators other than silica lay 0.5 eV too low on silicon, on average, and 0.5 eV too high on germanium. Barriers for holes were 0.7 eV too high on average, and Al₂O₃'s and HfO₂'s on silicon 0.9 to 2.3 eV too high. Nine of the alloy channels weren't compared, SiGe among them. The channel's gap, which the barrier for electrons subtracts, is unchecked, as are the density, the permittivity and the bonds.", "properties": {}}, "caveats": ["By our own rule, a cell is partly crystallised if its cations' strongest Bragg peak is over half a perfect crystal's. Glassy ones have 0.15 to 0.4 of it, and some lie between.", "The hybrid's gaps of these glasses can miss those of real films by about 2 eV either way. Silica's is 9.9 eV against a measured 8.9 (Afanas'ev and Stesmans, 2000)."], "quench_ps": 13.8, "partly_crystallised": false, "density_g_cm3": 4.666, "optical_permittivity_zz": 2.974, "gap_ev": {"r2scan": 4.275, "hse06": 5.365, "dielectric_dependent_pbe0": 6.949, "dielectric_dependent_pbe0_with_vibrations": 6.491}, "cations": {"Si": {"anions_around": 4.0, "median_bond_angstrom": 1.619}, "Ta": {"anions_around": 5.312, "median_bond_angstrom": 1.935}}, "largest_force_left_ev_angstrom": 0.052, "structure_from_learned_potential": {"lattice_angstrom": [[11.769, 0.0, 0.0], [0.0, 11.769, 0.0], [0.0, 0.0, 11.769]], "sites_fractional": [["Si", 0.1517, 0.7482, 0.732], ["Si", 0.1151, 0.9996, 0.3581], ["O", 0.0508, 0.0688, 0.6734], ["O", 0.8397, 0.0408, 0.578], ["O", 0.577, 0.4271, 0.9833], ["O", 0.3342, 0.4029, 0.3501], ["O", 0.1087, 0.9769, 0.0031], ["Ta", 0.1614, 0.7178, 0.2415], ["O", 0.4261, 0.7192, 0.506], ["O", 0.835, 0.6093, 0.6434], ["Si", 0.7888, 0.8846, 0.071], ["O", 0.0681, 0.0169, 0.2294], ["O", 0.9061, 0.964, 0.8494], ["Ta", 0.4052, 0.3486, 0.7442], ["Si", 0.2415, 0.0348, 0.9783], ["Si", 0.0323, 0.9413, 0.1209], ["O", 0.5146, 0.2818, 0.8313], ["O", 0.0923, 0.4083, 0.0168], ["O", 0.2852, 0.7964, 0.1736], ["O", 0.2357, 0.1531, 0.0422], ["O", 0.3329, 0.1998, 0.6739], ["Si", 0.8343, 0.6212, 0.0686], ["Ta", 0.0453, 0.003, 0.8281], ["O", 0.5602, 0.0891, 0.5644], ["Ta", 0.409, 0.0842, 0.5548], ["O", 0.6625, 0.946, 0.4245], ["O", 0.1588, 0.2792, 0.2048], ["Ta", 0.1848, 0.2116, 0.762], ["O", 0.6384, 0.6549, 0.5428], ["O", 0.9102, 0.4275, 0.4216], ["O", 0.1415, 0.3377, 0.4335], ["O", 0.8561, 0.3335, 0.6664], ["O", 0.5681, 0.7533, 0.3439], ["O", 0.9031, 0.9579, 0.0846], ["Ta", 0.3917, 0.6572, 0.8516], ["O", 0.3825, 0.7334, 0.9916], ["Ta", 0.5963, 0.9065, 0.2827], ["Ta", 0.0152, 0.3536, 0.5242], ["O", 0.725, 0.897, 0.1944], ["O", 0.3841, 0.9827, 0.6839], ["O", 0.368, 0.9518, 0.4637], ["O", 0.2647, 0.3256, 0.8346], ["Ta", 0.2491, 0.2538, 0.3289], ["Ta", 0.9103, 0.5558, 0.3237], ["O", 0.2102, 0.7786, 0.6072], ["O", 0.9668, 0.2021, 0.5058], ["O", 0.5526, 0.6325, 0.8874], ["Ta", 0.2931, 0.8023, 0.4742], ["O", 0.9638, 0.5901, 0.0361], ["O", 0.8072, 0.5861, 0.1996], ["O", 0.6178, 0.1133, 0.9247], ["O", 0.4936, 0.8652, 0.156], ["O", 0.4159, 0.7659, 0.7437], ["Si", 0.9683, 0.0759, 0.5561], ["O", 0.3975, 0.5007, 0.7935], ["Si", 0.6447, 0.9899, 0.8696], ["Ta", 0.6148, 0.2663, 0.9663], ["O", 0.0219, 0.9944, 0.4587], ["O", 0.6814, 0.4744, 0.7899], ["O", 0.9373, 0.5051, 0.8053], ["Ta", 0.8207, 0.3966, 0.7982], ["O", 0.2341, 0.058, 0.8422], ["O", 0.0582, 0.812, 0.1553], ["Si", 0.5137, 0.1943, 0.2378], ["O", 0.7083, 0.9243, 0.9706], ["O", 0.2313, 0.6673, 0.8096], ["O", 0.0667, 0.184, 0.8784], ["O", 0.1621, 0.5914, 0.1418], ["O", 0.0328, 0.6559, 0.3283], ["Si", 0.5405, 0.666, 0.4475], ["Ta", 0.7004, 0.957, 0.5858], ["Ta", 0.464, 0.3801, 0.4296], ["O", 0.0301, 0.6914, 0.7111], ["O", 0.1975, 0.1071, 0.3805], ["O", 0.5489, 0.0645, 0.2664], ["O", 0.5176, 0.5318, 0.4122], ["O", 0.701, 0.0046, 0.7468], ["O", 0.3799, 0.218, 0.4586], ["O", 0.7672, 0.2963, 0.9191], ["O", 0.2574, 0.6842, 0.3716], ["O", 0.4595, 0.3807, 0.5953], ["O", 0.0316, 0.5, 0.6001], ["Si", 0.3808, 0.8364, 0.0857], ["Si", 0.9617, 0.5775, 0.6869], ["Si", 0.7721, 0.6862, 0.5474], ["O", 0.3771, 0.207, 0.2328], ["O", 0.8257, 0.6525, 0.4259], ["O", 0.5691, 0.8687, 0.6316], ["O", 0.8171, 0.754, 0.0515], ["O", 0.9959, 0.4634, 0.2146], ["O", 0.5745, 0.2338, 0.1179], ["O", 0.9682, 0.1928, 0.092], ["Si", 0.4752, 0.8902, 0.7269], ["Si", 0.6354, 0.5293, 0.9125], ["O", 0.1039, 0.2962, 0.6615], ["O", 0.1759, 0.8748, 0.3654], ["Si", 0.0557, 0.5104, 0.101], ["O", 0.5254, 0.9222, 0.8504], ["Ta", 0.0978, 0.2486, 0.0516], ["O", 0.1222, 0.8663, 0.7933], ["O", 0.7854, 0.8191, 0.5801], ["O", 0.3378, 0.9494, 0.018], ["O", 0.7525, 0.5575, 0.9783], ["O", 0.5571, 0.2897, 0.3337]]}, "structure_after_r2scan": {"lattice_angstrom": [[12.047, 0.344, -0.06], [0.344, 11.662, 0.187], [-0.06, 0.187, 11.404]], "sites_fractional": [["Si", 0.1398, 0.7446, 0.7512], ["Si", 0.1218, 0.0044, 0.3618], ["O", 0.9867, 0.0594, 0.6602], ["O", 0.8097, 0.043, 0.5286], ["O", 0.6268, 0.4256, 0.9983], ["O", 0.3328, 0.4, 0.3442], ["O", 0.1013, 0.9846, 0.0005], ["Ta", 0.1676, 0.7179, 0.2511], ["O", 0.4333, 0.7128, 0.5162], ["O", 0.8525, 0.5978, 0.6443], ["Si", 0.7981, 0.9103, 0.0753], ["O", 0.0899, 0.0288, 0.2243], ["O", 0.8953, 0.9933, 0.8835], ["Ta", 0.3875, 0.3633, 0.7494], ["Si", 0.2284, 0.0247, 0.9601], ["Si", 0.0361, 0.9524, 0.1262], ["O", 0.4916, 0.3257, 0.863], ["O", 0.1045, 0.4234, 0.0102], ["O", 0.2888, 0.7943, 0.183], ["O", 0.2363, 0.155, 0.9981], ["O", 0.3411, 0.2026, 0.6926], ["Si", 0.8448, 0.6548, 0.0451], ["Ta", 0.0199, 0.0147, 0.8172], ["O", 0.5585, 0.0786, 0.5587], ["Ta", 0.4103, 0.0813, 0.5724], ["O", 0.6491, 0.9114, 0.4297], ["O", 0.171, 0.268, 0.1916], ["Ta", 0.188, 0.2099, 0.7628], ["O", 0.6494, 0.6451, 0.5436], ["O", 0.911, 0.4408, 0.4143], ["O", 0.1352, 0.3385, 0.4157], ["O", 0.8662, 0.3171, 0.6544], ["O", 0.5638, 0.7342, 0.3357], ["O", 0.9047, 0.9766, 0.1169], ["Ta", 0.3903, 0.6591, 0.86], ["O", 0.4023, 0.716, 0.0119], ["Ta", 0.5985, 0.8888, 0.2773], ["Ta", 0.0107, 0.3437, 0.5092], ["O", 0.7305, 0.8788, 0.196], ["O", 0.4133, 0.0006, 0.7225], ["O", 0.3574, 0.9471, 0.5013], ["O", 0.2393, 0.3468, 0.8174], ["Ta", 0.2531, 0.2505, 0.329], ["Ta", 0.9146, 0.5757, 0.3155], ["O", 0.2064, 0.7696, 0.6259], ["O", 0.9485, 0.2037, 0.4737], ["O", 0.5473, 0.6072, 0.8712], ["Ta", 0.2936, 0.7941, 0.4942], ["O", 0.9721, 0.6121, 0.0164], ["O", 0.8216, 0.627, 0.1832], ["O", 0.5814, 0.1296, 0.8846], ["O", 0.4881, 0.8708, 0.153], ["O", 0.411, 0.7806, 0.7593], ["Si", 0.9365, 0.0757, 0.5267], ["O", 0.3673, 0.5208, 0.7754], ["Si", 0.6458, 0.0046, 0.8732], ["Ta", 0.6151, 0.2644, 0.9653], ["O", 0.0138, 0.9947, 0.4431], ["O", 0.7065, 0.4635, 0.7896], ["O", 0.9424, 0.4696, 0.8158], ["Ta", 0.8334, 0.362, 0.7974], ["O", 0.2072, 0.0401, 0.8167], ["O", 0.0639, 0.8202, 0.1633], ["Si", 0.5144, 0.1827, 0.2406], ["O", 0.7113, 0.989, 0.9973], ["O", 0.2305, 0.6945, 0.8476], ["O", 0.0538, 0.1957, 0.8613], ["O", 0.1645, 0.5982, 0.1426], ["O", 0.0388, 0.6601, 0.3351], ["Si", 0.5444, 0.6551, 0.4525], ["Ta", 0.6946, 0.949, 0.5864], ["Ta", 0.46, 0.3741, 0.4304], ["O", 0.0475, 0.6535, 0.7314], ["O", 0.2001, 0.1076, 0.393], ["O", 0.5551, 0.0518, 0.2719], ["O", 0.5182, 0.5224, 0.4189], ["O", 0.7072, 0.0025, 0.7479], ["O", 0.375, 0.2175, 0.4671], ["O", 0.7651, 0.2578, 0.9088], ["O", 0.2577, 0.677, 0.3899], ["O", 0.4531, 0.3786, 0.6005], ["O", 0.039, 0.4689, 0.6108], ["Si", 0.3795, 0.8297, 0.0891], ["Si", 0.9719, 0.5511, 0.6993], ["Si", 0.7781, 0.681, 0.5526], ["O", 0.3804, 0.1958, 0.2334], ["O", 0.8272, 0.6664, 0.4225], ["O", 0.5743, 0.8583, 0.646], ["O", 0.8321, 0.7907, 0.0158], ["O", 0.9975, 0.4791, 0.2045], ["O", 0.5749, 0.2199, 0.117], ["O", 0.9736, 0.2226, 0.0821], ["Si", 0.4924, 0.8867, 0.7503], ["Si", 0.6561, 0.5291, 0.9074], ["O", 0.113, 0.2456, 0.6296], ["O", 0.1853, 0.8767, 0.3774], ["Si", 0.0606, 0.5274, 0.0915], ["O", 0.5573, 0.903, 0.873], ["Ta", 0.1028, 0.2614, 0.0378], ["O", 0.0765, 0.8617, 0.7898], ["O", 0.7877, 0.8107, 0.5969], ["O", 0.3243, 0.9329, 0.0015], ["O", 0.7566, 0.596, 0.9619], ["O", 0.5524, 0.2776, 0.3371]]}, "run_times": ["r²SCAN and HSE06 on the channel's crystal in our DFT code (8 atoms): 227 s on 16 vCPUs (AMD EPYC).", "melt, quench and vibrations of the glass with PET-MAD, 6 runs (104 atoms): 1,718 to 2,191 s each on 4 vCPUs (AMD EPYC).", "r²SCAN relaxation of the glass in our DFT code, 6 runs (104 atoms): 182 to 539 s each on 16 vCPUs (AMD EPYC, Intel Xeon).", "levels of the glass in our DFT code, once with HSE06 and twice with dielectric-dependent PBE0, 6 runs (104 atoms): 229 to 577 s each on 16 vCPUs (AMD EPYC, Intel Xeon).", "melt and quench of the insulator on the channel with PET-MAD, 10 runs (234 atoms): 808 to 2,080 s each on 16 vCPUs (AMD EPYC).", "r²SCAN relaxation of the stack in our DFT code, 10 runs (234 atoms): 269 to 484 s each on 16 vCPUs (AMD EPYC, Intel Xeon)."]}